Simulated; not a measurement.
{"formula": "MgTiCu4Al2", "space_group": "P4/mmm", "property": "relaxed structure and formation energy", "method": {"name": "r²SCAN", "program": "dft", "known_error": "On alloys and other crystals with few anions or none in our tests, it missed measured formation enthalpies by 0.05 eV per atom and volumes by 1.5% on average. Its competing phases and elements may have used any of our builds. Put on one zero, their energies agreed within 0.13 meV per atom in nine of ten, but about one magnetic run in fifty ended in another state."}, "notes": ["A learned potential took the relaxation's first steps, and DFT finished it. No distortion of lower symmetry was looked for, except any that an order of spins or orbitals brings, so the crystal may be unstable against one.", "The hull is built from a list of measured and predicted phases of these elements, in the same method. Most of those were relaxed by a learned potential and then loosely by DFT, which in a few left the potential's cell as it was.", "In our tests the cohesive energies of 22 transition metals missed by 0.4 eV per atom on average, and a compound carries its elements' errors in proportion.", "The states at the Fermi level are averaged over about 0.1 eV.", "A label such as Al1 counts that element's sites, in the structure's order.", "The formation energy is relative to hcp Mg, ω-Ti (lower in r²SCAN than its usual form), fcc Cu and fcc Al.", "Our list of phases has no other structure of this formula, so none was compared."], "values": {"formation_energy_eV_per_atom": -0.263, "energy_above_hull_meV_per_atom": 28, "cohesive_energy_eV_per_atom": 3.91, "band_gap_eV": 0.0, "states_at_fermi_level_per_eV_per_atom": 0.26, "unenhanced_sommerfeld_coefficient_mJ_per_K2_per_mol_of_atoms": 0.61, "density_g_per_cm3": 5.8, "volume_Å3_per_atom": 13.62, "magnetic_order": "none", "dimensions_of_bonding": 3, "is_polar": false, "nearest_neighbours_Å": {"Cu–Al": 2.57, "Ti–Cu": 2.57, "Mg–Cu": 2.64}, "neighbours": {"Mg": "8 Cu at 2.64 Å and 6 Al (2 at 2.99 and 4 at 3.02 Å)", "Ti": "8 Cu at 2.57 Å and 6 Al (2 at 2.99 and 4 at 3.02 Å)", "Cu": "2 Ti at 2.57 Å, 4 Al (2 at 2.57 and 2 at 2.64 Å), 2 Mg at 2.64 Å and 5 Cu (1 at 2.86 and 4 at 3.02 Å)", "Al1": "8 Cu at 2.57 Å, 2 Mg at 2.99 Å and 4 Ti at 3.02 Å", "Al2": "8 Cu at 2.64 Å, 2 Ti at 2.99 Å and 4 Mg at 3.02 Å"}, "lowest_mixture_of_other_formulas": [{"formula": "Cu2TiAl", "space_group": "Fm-3m", "share_of_atoms": 0.457, "formation_energy_eV_per_atom": -0.337, "structure_is_from": "the Materials Project"}, {"formula": "Mg2Cu3Al", "space_group": "P6_3/mmc", "share_of_atoms": 0.375, "formation_energy_eV_per_atom": -0.232, "structure_is_from": "Alexandria"}, {"formula": "TiCu6Al6", "space_group": "Immm", "share_of_atoms": 0.14, "formation_energy_eV_per_atom": -0.312, "structure_is_by_analogy": true}, {"formula": "Cu9Al4", "space_group": "P-43m", "share_of_atoms": 0.028, "formation_energy_eV_per_atom": -0.23, "structure_is_from": "the Materials Project"}], "energy_above_that_mixture_meV_per_atom": 28}, "structure": {"cell": {"a": 4.269, "c": 5.977}, "sites": [["Mg", "1a", 0, 0, 0], ["Ti", "1d", 0.5, 0.5, 0.5], ["Cu", "4i", 0, 0.5, 0.2607], ["Al", "1b", 0, 0, 0.5], ["Al", "1c", 0.5, 0.5, 0]], "relaxed_in": "r²SCAN", "before_relaxation": {"source": "a calculated one from the Open Quantum Materials Database", "space_group": "P4/mmm", "cell": {"a": 4.281, "c": 6.011}, "sites": [["Mg", "1a", 0, 0, 0], ["Ti", "1d", 0.5, 0.5, 0.5], ["Cu", "4i", 0, 0.5, 0.2579], ["Al", "1b", 0, 0, 0.5], ["Al", "1c", 0.5, 0.5, 0]]}}, "notes_on_the_results": {"notes": ["No lower state came from starting with parallel or opposed spins.", "Its electrons could fill whole bands, but these overlap the next by at least 1.86 eV."]}, "run_times": {"relaxation_and_ground_state": ["The learned potential PET-MAD, first guess at the structure, which DFT may not use (8 atoms): 13 s on 4 vCPUs (AMD EPYC).", "r²SCAN single point, 11 runs: from 5 s (8 atoms, 294 k-points, light settings) to 24 s (16 atoms, 144 k-points, spin-polarised, light settings) on 4 vCPUs (Intel Xeon), summing to 2.1 min.", "r²SCAN single point, 2 runs (16 atoms, spin-polarised, light settings): 7 s (144 k-points) and 11 s (150 k-points) on 16 vCPUs (AMD EPYC).", "r²SCAN relaxation (8 atoms, 360 k-points, 6 steps): 15 s on 4 vCPUs (Intel Xeon).", "r²SCAN single point with band energies (8 atoms, 392 k-points, bands at 207 k-points): 14 s on 4 vCPUs (Intel Xeon).", "Together these used 16 vCPU-minutes."]}}